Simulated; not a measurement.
{"formula": "LuRuGe", "space_group": "Pnma", "property": "electric field gradients and quadrupole couplings", "method": {"name": "r²SCAN", "program": "dft", "known_error": "In our tests on 74 crystals, 83 quadrupole couplings of various elements lay typically 10% from the measured ones, and within 25% four times in five, though small ones can be far off."}, "notes": ["The gradients are for atoms at rest. Vzz is the tensor's principal value of largest size. A coupling is the size of eQVzz/h, for the isotope's tabulated quadrupole moment Q (Stone, IAEA, INDC(NDS)-0833, 2021).", "Spin–orbit coupling is left out, which can move the gradients at and beside Lu. In our tests it moved some heavy elements' by next to nothing, and Bi's in Bi₂Se₃ by over half.", "The remaining notes are on the crystal's structure and ground state.", "A real form can lie above another if it is made at high pressure or temperature. DFT can also misrank two forms, as r²SCAN puts rutile above anatase, and hcp Co above bcc."], "caution": "Some of these results are doubtful; see the notes after them.", "structure": {"cell": {"a": 6.881, "b": 4.314, "c": 7.196}, "sites": [["Lu", "4c", 0.0082, 0.25, 0.1917], ["Ru", "4c", 0.3436, 0.25, 0.9389], ["Ge", "4c", 0.206, 0.25, 0.6087]], "relaxed_in": "r²SCAN", "starting_structure": "a measured one from the Crystallography Open Database"}, "values": {"sites": {"Lu": {"Vzz_1e21_V_per_m2": -7.56, "asymmetry": 0.59, "isotope": "175Lu", "quadrupole_coupling_size_MHz": 638, "highest_NQR_line_MHz": 132}, "Ru": {"Vzz_1e21_V_per_m2": 4.14, "asymmetry": 0.52, "isotope": "101Ru", "quadrupole_coupling_size_MHz": 46.1, "highest_NQR_line_MHz": 13.2}, "Ge": {"Vzz_1e21_V_per_m2": 5.84, "asymmetry": 0.07, "Vzz_axis": "at 75° to its shortest bond (to Ru)", "isotope": "73Ge", "quadrupole_coupling_size_MHz": 27.7, "highest_NQR_line_MHz": 4.61}}}, "ground_state": {"method": "r²SCAN", "program": "dft", "energy_above_hull_meV_per_atom": 33, "magnetic_order": "none"}, "notes_on_the_results": {"notes": ["Among the atoms of Ge, Vzz lies along 2 different directions.", "By Löwdin's projections, Ge's p orbital along the axis of Vzz holds 0.96 electrons, and the two across it 1.00 each on average. These counts move charge from anions to cations, so they compare only between sites with like neighbours, and to about 0.03 electron. In our tests an imbalance of under 0.2 electron followed the gradient poorly.", "At Lu and Ru, a coarser mesh of k-points may change the gradient by up to a quarter, or by 0.04 × 10²¹ V/m² where it is small.", "The remaining notes are on the crystal's structure and ground state.", "The crystal lies 33 meV per atom above another structure of this formula, one built by analogy with a form of ScRuGe, in space group P-62m."]}, "run_times": {"this_property": ["r²SCAN single point with electric field gradients (12 atoms, 924 k-points): 30 s on 16 vCPUs (AMD EPYC).", "r²SCAN single point with electric field gradients (12 atoms, 400 k-points): 60 s on 4 vCPUs (AMD EPYC).", "r²SCAN single point (12 atoms, 400 k-points): 53 s on 4 vCPUs (AMD EPYC).", "Together these used 16 vCPU-minutes."]}}